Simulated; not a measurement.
{"formula": "BiInTeO6", "space_group": "P-31c", "property": "lattice thermal conductivity", "of": {"temperature_K": 600}, "method": {"name": "the phonons' Boltzmann equation with three-phonon, four-phonon and isotope scattering, and wave-like tunnelling between branches, on forces from r²SCAN", "program": "The DFT code, phono3py 4.13 and FourPhonon 1.3, with our own scripts for the force constants", "known_error": "In our test of r²SCAN near 300 K on 44 crystals that are bonded in three dimensions, it lay typically 13% above single crystals' measured values and 50% above polycrystals', and one in ten was off by a factor of 2."}, "notes": ["The crystal is taken as perfectly ordered, and any mixing of its elements on one kind of site, as in a solid solution, would usually lower the conductivity, and greatly if their masses differ widely.", "The conductivity is a mean over directions, for the perfect lattice as it is at 0 K, whether or not that survives to this temperature.", "The force constants were fitted to the forces in 78 randomly displaced supercells, with Born charges found by perturbation theory with r²SCAN.", "The strongest bonds set the cubic forces' share, which says little of a loosely held atom.", "The carriers' medians are weighted by the heat that each mode carries, and that of the free path needn't be the product of the other two. These medians follow whichever modes still carry the heat, so more scattering can raise them.", "Branches are counted from the lowest at each wavevector.", "The phonons' mesh has 405 wavevectors, and a listed mode's share of the heat is that of all its equivalent wavevectors together. The modes nearest Γ also stand for the longer waves that the mesh misses, so their shares, and those of the lowest frequencies, depend on the mesh.", "Tunnelling between branches is in the conductivity, and is left out of the shares of the heat and of the medians.", "Wavevectors q are in the reciprocal axes of the conventional cell.", "The vibrations are calculated without spin–orbit coupling, which can shift them with such heavy atoms.", "The remaining notes are on the crystal's structure and ground state.", "With spin–orbit coupling a gap in r²SCAN is usually too narrow, so it needn't be nearer the real one than the gap without."], "values": {"conductivity_W_per_m_K": 2.2, "conductivity_by_axis_W_per_m_K": {"a": 2.3, "b": 2.3, "c": 2.0}, "isotopically_pure_conductivity_W_per_m_K": 2.2, "conductivity_in_100_nm_grains_W_per_m_K": 1.9, "conductivity_by_axis_within_one_100_nm_grain_W_per_m_K": {"a": 2.0, "b": 2.0, "c": 1.8}, "frequency_below_which_heat_is_carried_in_100_nm_grains_cm-1": {"50%": 60, "90%": 420}, "percent_of_heat_by_the_lowest_three_branches_in_100_nm_grains": 53, "lattice_thermal_diffusivity_mm2_per_s": 0.8, "isochoric_heat_capacity_MJ_per_m3_K": 2.79, "heat_carriers": {"median_free_path_nm": 10, "median_speed_km_per_s": 2.3, "median_lifetime_ps": 4.5, "percent_of_heat_capacity_that_carries_half_the_heat": 1.0}, "frequency_below_which_heat_is_carried_cm-1": {"50%": 55, "90%": 343}, "percent_of_heat_by_frequency_cm-1": {"0 to 100": 73, "100 to 200": 11, "200 to 300": 4, "300 to 400": 2, "400 to 500": 4, "500 to 600": 4, "over 600": 1}, "percent_of_heat_by_branch": {"1": 25, "2": 16, "3": 19, "4": 3, "5": 6, "6": 1, "7 to 54": 29}, "modes_that_carry_the_most_heat": [{"branch": 3, "at": "q = (1/9, 0, 0)", "equivalent_wavevectors": 6, "frequency_cm-1": 46, "speed_km_per_s": 5.5, "lifetime_ps": 8.6, "percent_of_heat": 6.9}, {"branch": 1, "at": "q = (1/9, 0, 1/5)", "equivalent_wavevectors": 12, "frequency_cm-1": 26, "speed_km_per_s": 2.5, "lifetime_ps": 25, "percent_of_heat": 6.7}, {"branch": 3, "at": "q = (1/9, 0, 1/5)", "equivalent_wavevectors": 12, "frequency_cm-1": 55, "speed_km_per_s": 4.8, "lifetime_ps": 5.1, "percent_of_heat": 5.1}, {"branch": 1, "at": "q = (1/9, 0, 0)", "equivalent_wavevectors": 6, "frequency_cm-1": 20, "speed_km_per_s": 2.4, "lifetime_ps": 33, "percent_of_heat": 5.0}, {"branch": 2, "at": "q = (1/9, 0, 1/5)", "equivalent_wavevectors": 12, "frequency_cm-1": 30, "speed_km_per_s": 3.0, "lifetime_ps": 10, "percent_of_heat": 4.0}, {"branch": 1, "at": "q = (1/9, 0, 2/5)", "equivalent_wavevectors": 12, "frequency_cm-1": 37, "speed_km_per_s": 2.2, "lifetime_ps": 15, "percent_of_heat": 2.4}, {"branch": 2, "at": "q = (1/9, 0, 0)", "equivalent_wavevectors": 6, "frequency_cm-1": 26, "speed_km_per_s": 3.1, "lifetime_ps": 8.9, "percent_of_heat": 2.2}, {"branch": 3, "at": "q = (0, 0, 1/5)", "equivalent_wavevectors": 2, "frequency_cm-1": 30, "speed_km_per_s": 4.3, "lifetime_ps": 13, "percent_of_heat": 1.9}], "heat_capacity_weighted_anharmonic_linewidth_percent_of_frequency": 3.8, "cubic_forces_at_classical_thermal_displacements_percent_of_harmonic": 20, "four_phonon_percent_of_heat_carrying_phonons_scattering": 15, "tunnelling_percent_of_conductivity": 22}, "structure": {"cell": {"a": 5.42, "c": 9.764}, "sites": [["Bi", "2b", 0, 0, 0], ["In", "2c", "1/3", "2/3", 0.25], ["Te", "2d", "2/3", "1/3", 0.25], ["O", "12i", 0.0312, 0.378, 0.6386]], "relaxed_in": "r²SCAN", "starting_structure": "a calculated one from the Alexandria database"}, "ground_state": {"method": "r²SCAN", "program": "dft", "energy_above_hull_meV_per_atom": 22, "magnetic_order": "none"}, "notes_on_the_results": {"notes": ["The conductivity would be 15% higher without four-phonon scattering, and unchanged in the relaxation-time approximation.", "Our own correction for the longest sound waves, which phono3py's mesh samples poorly, gives 11% of the conductivity.", "The grains' walls are taken to scatter every phonon. The conductivity in grains includes 0.49 W/(m K) of tunnelling, which was calculated again with the walls' scattering added to the modes' widths. The values by axis within one grain include tunnelling.", "Tunnelling isn't calculated again for the mean values without four-phonon scattering and with one isotope of each element, but is held at 0.49 W/(m K).", "By the fitted force constants, the lowest optical mode at Γ is 77 cm⁻¹, moving the atoms mostly perpendicular to c, with 98% of its kinetic energy on Bi; and the lowest mode of the waves that double the cell, at M, is 34 cm⁻¹, with 50% of its kinetic energy on Bi, 35% on In and 10% on O. Under 40 cm⁻¹ the fit can be off by tens of cm⁻¹, and can hide a weak instability. A mode can be low because its atoms are heavy, so these shares needn't show which atom is held most loosely.", "A separate calculation of its harmonic spectrum, by frozen waves, found no imaginary mode at its own wavevectors.", "The remaining notes are on the crystal's structure and ground state.", "Without spin–orbit coupling, a wide gap in r²SCAN of an oxide of Bi is typically within about 10% of the measured edge of absorption."]}, "run_times": {"this_property": ["Drawing of randomly displaced supercells: 2 s on 4 vCPUs (AMD EPYC).", "r²SCAN single point, 76 runs: from 5 s (54 atoms, 2×2×2 k-mesh) to 31 s (90 atoms, 2×2×2 k-mesh) on 16 vCPUs (AMD EPYC), summing to 18 min.", "r²SCAN single point, 6 runs (54 atoms, 6 k-points): 18 to 21 s each on 4 vCPUs (AMD EPYC), summing to 2.0 min.", "r²SCAN DFPT permittivity and Born charges with their ground state (18 atoms, 75 k-points, further k-points of its own for the field's response): 25 s on 16 vCPUs (AMD EPYC).", "phono3py and FourPhonon, phonon Boltzmann transport with three-phonon scattering and randomly sampled four-phonon processes, after a fit of force constants to given forces (18 atoms, 405 three-phonon q-points): 4.7 min on 16 vCPUs (AMD EPYC).", "Together these used 6.2 vCPU-hours."]}}